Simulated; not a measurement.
{"series": "Adatoms on Cu(111) with Cr in a quarter of its top layer", "what_changes": "the adatom", "about": "These values are gathered from the members' own records, and the series may have further members that aren't given here. A pair of members is compared in the methods that have both. The methods disagree on it if two put it in opposite orders, each by more than any stated margin, and it's otherwise too close to tell if one is within that margin. Signs are counted likewise. A percentage is null where the mean size is within the margin. Agreement between methods doesn't show that they're right.", "quantities": [{"quantity": "barrier for hopping, in the easiest direction, in eV", "methods_and_checks": ["Plane-wave PAW in the DFT code. Sites and paths were searched on a learned potential that was corrected to each member's first method, and were converged in every semilocal one, while any hybrid's values are single points. A barrier for hopping is the highest saddle on the lowest route that was found from the adatom's lowest site to a copy of it, less that site's energy. On flat faces, mostly of metals, r²SCAN+rVV10's barriers have a median error of 26% against 87 measurements, which misses our mark of 20%. No strained, capped, alloyed or partly covered metal was among them."], "members": [{"member": "Co", "note": "Its own record lists a doubt.", "PBEsol": 0.211, "r²SCAN+rVV10": 0.417, "RPBE": 0.164}, {"member": "Cu", "PBEsol": 0.281, "r²SCAN+rVV10": 0.439, "RPBE": 0.235}, {"member": "Mo", "note": "Its own record lists a doubt.", "PBEsol": 1.346, "r²SCAN+rVV10": 0.15, "RPBE": 0.778}, {"member": "Ru", "note": "Its own record lists a doubt, and the adatom is only metastable on the surface.", "PBEsol": 0.969, "r²SCAN+rVV10": 0.049, "RPBE": 0.628}, {"member": "W", "note": "Its own record lists a doubt.", "PBEsol": 1.228, "r²SCAN+rVV10": 0.187, "RPBE": 0.803}], "agreement": {"margin": 0.02, "all methods": {"on_each_member's_sign": {"agree": 5, "disagree": 0}, "on_each_pair's_order": {"agree": 3, "disagree": 7}}, "r²SCAN+rVV10 against PBEsol": {"on_each_member's_sign": {"agree": 5, "disagree": 0}, "on_each_pair's_order": {"agree": 3, "disagree": 7}, "mean_difference": -0.559, "mean_absolute_difference_as_percent_of_the_mean_size": 87.3, "mean_absolute_difference_in_changes_between_members_as_percent_of_their_mean_size": 124.4}, "RPBE against PBEsol": {"on_each_member's_sign": {"agree": 5, "disagree": 0}, "on_each_pair's_order": {"agree": 9, "disagree": 1}, "mean_difference": -0.285, "mean_absolute_difference_as_percent_of_the_mean_size": 35.4, "mean_absolute_difference_in_changes_between_members_as_percent_of_their_mean_size": 44.2}}}, {"quantity": "barrier for exchange with a surface atom, in eV", "methods_and_checks": ["Plane-wave PAW in the DFT code. Sites and paths were searched on a learned potential that was corrected to each member's first method, and were converged in every semilocal one, while any hybrid's values are single points. In an exchange the adatom takes a surface atom's place, and that atom becomes the adatom. On flat faces, mostly of metals, r²SCAN+rVV10's barriers have a median error of 26% against 87 measurements, which misses our mark of 20%. No strained, capped, alloyed or partly covered metal was among them."], "members": [{"member": "Co", "note": "Its own record lists a doubt.", "r²SCAN+rVV10": 0.825}, {"member": "Mo", "note": "Its own record lists a doubt.", "PBEsol": 1.41, "RPBE": 1.143}, {"member": "Ru", "note": "Its own record lists a doubt, and the adatom is only metastable on the surface.", "PBEsol": 1.373, "r²SCAN+rVV10": 0.744, "RPBE": 1.096}, {"member": "W", "note": "Its own record lists a doubt.", "PBEsol": 1.457, "RPBE": 1.156}], "agreement": {"margin": 0.02, "all methods": {"on_each_member's_sign": {"agree": 3, "disagree": 0}, "on_each_pair's_order": {"agree": 2, "disagree": 0, "too_close_to_tell": 1}}, "RPBE against PBEsol": {"on_each_member's_sign": {"agree": 3, "disagree": 0}, "on_each_pair's_order": {"agree": 2, "disagree": 0, "too_close_to_tell": 1}, "mean_difference": -0.282, "mean_absolute_difference_as_percent_of_the_mean_size": 19.9, "mean_absolute_difference_in_changes_between_members_as_percent_of_their_mean_size": 40.5}}}, {"quantity": "adsorption energy, in eV", "methods_and_checks": ["Plane-wave PAW in the DFT code. Sites and paths were searched on a learned potential that was corrected to each member's first method, and were converged in every semilocal one, while any hybrid's values are single points. An adsorption energy is from the clean slab and the free atom, and is negative where the atom binds. Against 26 measured adsorption energies of metal atoms, nearly all on metals, r²SCAN+rVV10's median error is 26% (0.53 eV; always guessing the measured median gives 15%), and it binds too strongly in 21. That misses our mark of 10%."], "members": [{"member": "Co", "note": "Its own record lists a doubt.", "PBEsol": -3.726, "r²SCAN+rVV10": -3.346, "RPBE": -2.555}, {"member": "Cu", "PBEsol": -3.246, "r²SCAN+rVV10": -3.36, "RPBE": -2.427}, {"member": "Mo", "note": "Its own record lists a doubt.", "PBEsol": -4.895, "r²SCAN+rVV10": -3.176, "RPBE": -3.301}, {"member": "Ru", "note": "Its own record lists a doubt, and the adatom is only metastable on the surface.", "PBEsol": -5.619, "r²SCAN+rVV10": -4.012, "RPBE": -3.899}, {"member": "W", "note": "Its own record lists a doubt.", "PBEsol": -5.792, "r²SCAN+rVV10": -4.125, "RPBE": -4.129}], "agreement": {"margin": 0.02, "all methods": {"on_each_member's_sign": {"agree": 5, "disagree": 0}, "on_each_pair's_order": {"agree": 7, "disagree": 2, "too_close_to_tell": 1}}, "r²SCAN+rVV10 against PBEsol": {"on_each_member's_sign": {"agree": 5, "disagree": 0}, "on_each_pair's_order": {"agree": 7, "disagree": 2, "too_close_to_tell": 1}, "mean_difference": 1.05, "mean_absolute_difference_as_percent_of_the_mean_size": 23.6, "mean_absolute_difference_in_changes_between_members_as_percent_of_their_mean_size": 70.9}, "RPBE against PBEsol": {"on_each_member's_sign": {"agree": 5, "disagree": 0}, "on_each_pair's_order": {"agree": 10, "disagree": 0}, "mean_difference": 1.39, "mean_absolute_difference_as_percent_of_the_mean_size": 29.9, "mean_absolute_difference_in_changes_between_members_as_percent_of_their_mean_size": 32.8}}}]}